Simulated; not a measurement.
{"formula": "Sr2Cu2S3", "space_group": "C2/m", "property": "relaxed structure and formation energy", "method": {"name": "r²SCAN", "program": "dft", "known_error": "On compounds other than oxides and halides in our tests, it missed measured formation enthalpies by 0.06 eV per atom and volumes by 1.6% on average. Its competing phases and elements may have used any of our builds. Put on one zero, their energies agreed within 0.13 meV per atom in nine of ten, but about one magnetic run in fifty ended in another state."}, "notes": ["A learned potential took the relaxation's first steps, and DFT finished it. No distortion of lower symmetry was looked for, except any that an order of spins or orbitals brings, so the crystal may be unstable against one.", "The hull is built from a list of measured and predicted phases of these elements, in the same method. Most of those were relaxed by a learned potential and then loosely by DFT, which in a few left the potential's cell as it was.", "In our tests the cohesive energies of 22 transition metals missed by 0.4 eV per atom on average, and a compound carries its elements' errors in proportion.", "A label such as S1 counts that element's sites, in the structure's order.", "The formation energy is relative to fcc Sr (ferromagnetic in r²SCAN, unlike the real metal; the moments lower that metal by about 8 meV per Sr atom), fcc Cu and orthorhombic S₈.", "r²SCAN puts Cu's and Ag's filled d levels too high, so such a compound's gap is typically 0.6 to 1.1 eV too narrow, and can close."], "values": {"formation_energy_eV_per_atom": -1.403, "energy_above_hull_meV_per_atom": 101, "cohesive_energy_eV_per_atom": 4.29, "band_gap_eV": 1.6, "gap_is_direct": false, "least_direct_gap_eV": 1.62, "density_g_per_cm3": 4.6, "volume_Å3_per_atom": 20.54, "magnetic_order": "none", "dimensions_of_bonding": 3, "is_polar": false, "nearest_neighbours_Å": {"Cu–S": 2.36, "Sr–S": 2.84}, "neighbours": {"Sr": "7 S at 2.84 to 3.43 Å", "Cu": "4 S (1 at 2.36, 2 at 2.37 and 1 at 2.52 Å) and 2 Cu at 2.62 Å [CuS₄ tetrahedron, angles 98 to 115°]", "S1": "2 Cu at 2.36 Å (180° apart) and 4 Sr at 2.84 Å", "S2": "3 Cu (2 at 2.37 and 1 at 2.52 Å) and 5 Sr (2 at 3.07, 1 at 3.13 and 2 at 3.43 Å)"}, "shortest_distances_of_other_pairs_Å": {"Sr–Cu": 3.53, "Sr–Sr": 3.57}, "lowest_mixture_of_other_formulas": [{"formula": "SrS", "space_group": "Fm-3m", "share_of_atoms": 0.571, "formation_energy_eV_per_atom": -2.464, "structure_is_from": "the Materials Project"}, {"formula": "Cu3S2", "space_group": "P-42_1m", "share_of_atoms": 0.357, "formation_energy_eV_per_atom": -0.267, "structure_is_by_analogy": true}, {"formula": "Cu", "share_of_atoms": 0.071}], "energy_above_that_mixture_meV_per_atom": 101}, "structure": {"cell": {"a": 11.849, "b": 3.948, "c": 7.168, "beta": 120.98}, "sites": [["Sr", "4i", 0.4339, 0, 0.6745], ["Cu", "4i", 0.2213, 0, 0.0891], ["S", "2a", 0, 0, 0], ["S", "4i", 0.1802, 0, 0.7075]], "relaxed_in": "r²SCAN", "before_relaxation": {"source": "a calculated one from the Alexandria database", "space_group": "C2/m", "cell": {"a": 11.941, "b": 3.975, "c": 7.189, "beta": 121.03}, "sites": [["Sr", "4i", 0.432, 0, 0.6748], ["Cu", "4i", 0.222, 0, 0.0924], ["S", "2a", 0, 0, 0], ["S", "4i", 0.1801, 0, 0.7061]]}}, "notes_on_the_results": {"notes": ["Through its 7 S, Sr shares faces with 3 Sr, edges with 5 Sr and 6 Cu, and corners with 6 Sr and 7 Cu. Through its 4 S, Cu shares edges with 6 Sr and 2 Cu, and corners with 7 Sr and 3 Cu (Cu–S–Cu 113 to 180°).", "Another structure of this formula, one from Alexandria in space group C2/m too but 10% larger in volume, lies 36 meV per atom below the crystal. That structure has a formation energy of −1.439 eV per atom and 22.6 Å³ per atom, and is listed with 7 atoms in its primitive cell. On its own mesh of k-points, that structure's gap is 1.1 eV in r²SCAN.", "No moments survive from a start with parallel spins.", "The band gap is indirect, from the zone-boundary point k = (1, 0, 0) to Γ. The least direct gap lies at Γ. Here k is in the reciprocal axes of the conventional cell."]}, "run_times": {"relaxation_and_ground_state": ["The learned potential PET-MAD, first guess at the structure, which DFT may not use (7 atoms): 13 s on 4 vCPUs (AMD EPYC).", "r²SCAN single point, 2 runs (7 atoms): 11 s (288 k-points) and 13 s (72 k-points, spin-polarised) on 4 vCPUs.", "r²SCAN relaxation (7 atoms, 72 k-points, 4 steps): 14 s on 4 vCPUs (Intel Xeon).", "r²SCAN single point with band energies, 2 runs (7 atoms, 72 k-points): 6 s (bands at 11 k-points) and 15 s (bands at 112 k-points) on 4 vCPUs.", "Together these used 4.8 vCPU-minutes."]}}